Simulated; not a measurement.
{"formula": "ZnMnIrO6", "space_group": "P-31c", "property": "electric field gradients and quadrupole couplings", "method": {"name": "r²SCAN+U (U = 1.7 eV on Mn)", "program": "dft", "known_error": "These runs use the DFT code's usual PAW data, as the ground state did."}, "notes": ["The gradients are for atoms at rest. Vzz is the tensor's principal value of largest size. A coupling is the size of eQVzz/h, for the isotope's tabulated quadrupole moment Q (Stone, IAEA, INDC(NDS)-0833, 2021).", "Spin–orbit coupling is left out, which can move the gradients at and beside Ir. In our tests it moved some heavy elements' by next to nothing, and Bi's in Bi₂Se₃ by over half.", "The gradient at Ir depends on how its open d shell is filled, which spin–orbit coupling, left out here, can change. In our tests on four salts of Fe with nearly degenerate d orbitals, the splittings were mostly 1.6 to 3 times too large.", "The remaining notes are on the crystal's structure and ground state.", "r²SCAN+U can choose the wrong magnetic order, or give one to a crystal that really has none."], "caution": "Some of these results are doubtful; see the notes after them.", "structure": {"cell": {"a": 4.955, "c": 8.821}, "sites": [["Zn", "2b", 0, 0, 0], ["Mn", "2c", "1/3", "2/3", 0.25], ["Ir", "2d", "2/3", "1/3", 0.25], ["O", "12i", 0.0053, 0.3554, 0.1331]], "relaxed_in": "r²SCAN+U (U = 1.7 eV on Mn)", "starting_structure": "a calculated one from the Alexandria database"}, "values": {"sites": {"Zn": {"Vzz_1e21_V_per_m2": 0.43, "asymmetry": 0.89, "isotope": "67Zn", "quadrupole_coupling_size_MHz": 1.28, "highest_NQR_line_MHz": 0.344}, "Mn": {"Vzz_1e21_V_per_m2": 1.1, "asymmetry": 0.12, "isotope": "55Mn", "quadrupole_coupling_size_MHz": 8.8, "highest_NQR_line_MHz": 2.63}, "Ir": {"Vzz_1e21_V_per_m2": 6.4, "asymmetry": 0.52, "Vzz_axis": "at 63° to its shortest bond (to O)", "isotope": "191Ir", "quadrupole_coupling_size_MHz": 126, "highest_NQR_line_MHz": 65.9}, "O": {"Vzz_1e21_V_per_m2": -7.32, "asymmetry": 0.41, "isotope": "17O", "quadrupole_coupling_size_MHz": 4.53, "highest_NQR_line_MHz": 1.32}}}, "ground_state": {"method": "r²SCAN+U", "program": "dft", "energy_above_hull_meV_per_atom": 63, "magnetic_order": "antiferromagnetic", "kind_of_order_is_decided_in_this_method": false}, "notes_on_the_results": {"notes": ["By Löwdin's projections in the DFT code, Ir's d orbitals hold 6.58 electrons, and dxy + dx²−y² − (dxz + dyz)/2 − dz² is −0.05, with z along the axis of Vzz. These counts move charge from anions to cations, so they compare only between sites with like neighbours, and to about 0.03 electron. A positive imbalance makes Vzz more positive, but uneven p orbitals, which aren't counted, often outweigh it.", "The gradient at Ir is less sure than the known error says.", "The gradients are those of the magnetic state, whose order, uneven filling of the orbitals or slight distortion can give a site a gradient or an asymmetry that the structure's symmetry forbids. Where it makes a site's atoms differ, the largest is given. Vzz runs from −7.32 to −5.95 at O. An NQR line leaves out the hyperfine field of that order, which would split it.", "Where the asymmetry is near 1, Vzz's sign and axis say little.", "The remaining notes are on the crystal's structure and ground state.", "The magnetic order is undecided, since the states that were compared may fill their orbitals differently.", "The crystal has moments on Ir, which has no U, and in our tests on such compounds the gap in r²SCAN+U was typically a third of HSE06's.", "The ground state leaves out spin–orbit coupling, which is strong on Ir, and can change or remove the moments, and with them the order and any gap.", "A further run with spin–orbit coupling ended with markedly other moments than the ground state's, which may or may not be the coupling's doing."]}, "run_times": {"this_property": ["r²SCAN+U single point with electric field gradients (36 atoms, 108 k-points, spin-polarised): 97 s on 16 vCPUs (Intel Xeon).", "r²SCAN+U single point (36 atoms, 108 k-points, spin-polarised): 55 s on 16 vCPUs (AMD EPYC).", "Together these used 41 vCPU-minutes."]}}